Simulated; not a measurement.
{"film": "fluorosilicate glass (SiOF) with 7% F", "guest": "Fe", "method": "Plane-wave PAW DFT in our DFT code, at Γ, in fixed periodic cells with one added atom of the guest. Many starts were proposed by a learned potential, and r²SCAN found every structure here, with a cutoff of 330 eV, coarse grids and a held total spin. Energies are single points at those structures, with a free spin and the program's search for lower electronic states, in r²SCAN, r²SCAN+rVV10 and PBEsol at 570 eV, and in HSE06 and DD-PBE0 at 510 eV. (The cutoffs are smooth, and the program's warnings quote their upper ends, 10% higher.) Another method may prefer another site, spin or path than r²SCAN's. DD-PBE0 is PBE0 with 1/ε∞ of exact exchange, here 0.48. A full shell with a wide gap was tested for a magnetic state only in r²SCAN. There is no spin–orbit coupling, and no thermal or zero-point term. A cell's highest filled and lowest empty Kohn–Sham levels are given where they lie at the guest, shifted for its images, which can put them outside the gap.", "cells": "The film is modelled by 5 periodic cells, with no surface, which were chosen from 12 for a low energy and a wide gap. Each was built from chosen groups, with no dangling bond, by Wooten, Winer and Weaire's bond switching on our own rough springs, at a chosen 2.1 g/cm³, so its chemistry is assumed, and a deposited film has more defects. The learned potential PET-MAD-S 1.6 then relaxed each, with or without a brief anneal, and kept whichever of 50 or more local disturbances lowered it, and r²SCAN+rVV10 relaxed it to zero stress. This record uses 3 of them.", "check_against_measurements": "We found no measured energy of solution or charge level to check these against. Ten ions' bonds in silica, two silicate glasses and As₂Se₃ were a mean of 3.7% from those in X-ray absorption, and mostly too long, which missed our mark of 3%. The measured ions have compensating charges nearby, which these lack, and six are in a glass of another composition.", "known_errors": "Cells scatter by a median 0.14 eV, and in 10 trials another seed's first search moved the stablest energy by a mean of 0.15 eV (each about 6% of a typical one), and at worst by 0.65 eV. In cells four times as large, 9 energies at charge +1 moved by a mean of 0.02 eV (about 1%), 16 at +2 by 0.10 eV (2%), and 10 at higher charges by 0.25 eV (5%), and at worst by 0.53 eV. About a tenth of charged sites have a potential that is centred away from the guest, and can be further off. VASP's r²SCAN, at the same structures, differed from 21 energies of solution by a mean of 0.04 eV (1.5%). A search twice as hard found a site over 0.1 eV lower for 16 of 81 charges, and ended that much higher for 3. Real films have rarer and deeper sites, and other defects, than a few small cells do, and their density may differ.", "film_alone": {"atoms_in_a_cell": {"Si": 36, "F": 8, "O": 68}, "density_g_per_cm3": 2.2, "r²SCAN_permittivity_at_Γ_as_a_median_of_three_cells": {"static": 3.58, "optical": 2.07}, "gap_at_Γ_eV": {"r²SCAN": 6.57, "r²SCAN+rVV10": 6.45, "PBEsol": 5.86, "HSE06": 7.68, "DD-PBE0": 10.86}}, "definitions": "An energy of solution is that of moving one atom from its own crystal (ferromagnetic bcc Fe, relaxed in each semilocal method on a dense mesh), or from the vacuum, to the lowest site found in a cell. Any electrons go to or from the middle of that method's gap. A real contact sets another Fermi level, and each eV higher adds the charge × 1 eV, so a negative energy needn't mean that the metal dissolves. A charge is the whole cell's, and needn't be the guest's oxidation state. Its images are corrected by Kumagai and Oba's scheme. Charges from −1 to +3 were tried. A learned potential relaxed over 100 starts in a cell, in its voids and its bonds, and at each charge r²SCAN relaxed the lowest few and some others. The guest replaces no atom, so a slow reaction with the film could end lower. A charge has values only if r²SCAN leaves no loose electron, hole or spin in the film in at least half of the cells, though the film's own bonds may take up or give a pair of electrons. A level under 0 or over the gap lies in a band. Two of the film's atoms count as bonded up to 0.33 Å over their covalent radii's sum, unless both are Si, Ge, B or P and they share two or more N, O or C neighbours. A bond is listed as broken or made only if their distance also changes by over 0.5 Å, and a metal's contacts with metals, Si or Ge aren't listed.", "stablest_charge_at_mid-gap": {"r²SCAN": "+1", "r²SCAN+rVV10": "+1", "PBEsol": "+1", "HSE06": "+1", "DD-PBE0": "+2"}, "its_mean_energy_of_solution_eV": {"from_its_crystal": {"r²SCAN": 2.95, "r²SCAN+rVV10": 2.88, "PBEsol": 3.81}, "from_the_free_atom": {"r²SCAN": -1.68, "r²SCAN+rVV10": -2.01, "PBEsol": -1.85, "HSE06": -1.42, "DD-PBE0": -2.01}}, "references'_moments_μB": {"the_free_atom": 4.0, "an_atom_of_its_crystal": {"r²SCAN": 2.6, "r²SCAN+rVV10": 2.6, "PBEsol": 2.1}}, "mean_charge_levels_over_the_valence_edge_eV": {"r²SCAN": {"+3/+2": -1.34, "+2/+1": 2.46, "+1/0": 3.85, "0/−1": 5.27}, "r²SCAN+rVV10": {"+3/+2": -1.32, "+2/+1": 2.46, "+1/0": 3.84, "0/−1": 5.24}, "PBEsol": {"+3/+2": -1.13, "+2/+1": 2.07, "+1/0": 3.44, "0/−1": 4.67}, "HSE06": {"+3/+2": -1.1, "+2/+1": 3.55, "+1/0": 4.66, "0/−1": 6.44}, "DD-PBE0": {"+3/+2": 0.52, "+2/+1": 5.99, "+1/0": 6.53, "0/−1": 8.96}}, "methods_agree_on": {"the_stablest_charge": false, "the_sign_from_its_crystal": true, "the_sign_from_the_free_atom": true}, "by_charge": {"−1": {"mean_from_its_crystal_eV": {"r²SCAN": 5.49, "r²SCAN+rVV10": 5.52, "PBEsol": 6.05}, "mean_from_the_free_atom_eV": {"r²SCAN": 0.87, "r²SCAN+rVV10": 0.63, "PBEsol": 0.39, "HSE06": 1.99, "DD-PBE0": 3.17}, "r²SCAN_lowest_sites": {"cell 1": {"from_its_crystal_eV": 5.41, "charge_correction_in_that_eV": 0.38, "film's_bonds_changed": {"broken": {"Si–F": 1}}, "neighbours_Å": "F 1.89, Si 2.29", "guest's_Bader_charge_e": 0.51, "cell's_moment_μB": 3.0, "guest's_Hirshfeld_moment_μB": 2.97, "highest_filled_level": {"over_the_film's_valence_edge_eV": 6.03, "share_on_the_guest": 0.83}, "atoms_within_3.6_Å_of_the_guest_xyz": "F -1.67 -0.60 0.65; Si 1.90 0.50 -1.17; F -0.02 -2.30 1.88; O -1.51 2.56 -0.11; O -2.22 0.68 -1.87; O 1.78 -2.84 -0.18; O 2.97 -0.79 -1.43; O 1.72 1.15 -2.71; O 2.93 1.69 -0.53; Si -2.72 1.90 -0.94; O -0.53 -3.05 -1.55; O 0.94 3.43 -0.30; Si -0.42 3.53 0.56"}, "cell 2": {"from_its_crystal_eV": 5.73, "charge_correction_in_that_eV": 0.39, "film's_bonds_changed": {"broken": {"Si–O": 1}}, "neighbours_Å": "O 1.89, Si 2.27", "guest's_Bader_charge_e": 0.49, "cell's_moment_μB": 3.0, "guest's_Hirshfeld_moment_μB": 2.94, "highest_filled_level": {"over_the_film's_valence_edge_eV": 6.13, "share_on_the_guest": 0.82}}, "cell 3": {"charge_correction_in_that_eV": 0.33, "film's_bonds_changed": {"broken": {"Si–F": 1}, "made": {"Si–F": 1}}, "neighbours_Å": "F 2.05, O 2.17, Si 2.25", "guest's_Bader_charge_e": 0.51, "cell's_moment_μB": 3.0, "guest's_Hirshfeld_moment_μB": 2.95, "highest_filled_level": {"over_the_film's_valence_edge_eV": 5.68, "share_on_the_guest": 0.87}, "atoms_within_3.6_Å_of_the_guest_xyz": "F 1.61 -0.13 -1.26; O 0.89 -1.98 -0.06; Si -2.01 0.97 -0.24; Si 2.47 -1.51 -0.50; Si -0.29 -3.09 -0.20; O 1.97 1.12 2.17; O 3.25 -0.36 0.40; O -2.66 0.87 -1.78; O -2.03 2.65 -0.01; O -1.35 -2.88 1.00; F -0.74 -0.30 3.28; O 0.80 2.77 -1.97; O -3.40 0.50 0.60"}}}, "0": {"mean_from_its_crystal_eV": {"r²SCAN": 3.51, "r²SCAN+rVV10": 3.5, "PBEsol": 4.32}, "mean_from_the_free_atom_eV": {"r²SCAN": -1.12, "r²SCAN+rVV10": -1.39, "PBEsol": -1.34, "HSE06": -0.6, "DD-PBE0": -0.36}, "r²SCAN_lowest_sites": {"cell 1": {"from_its_crystal_eV": 3.48, "film's_bonds_changed": {"broken": {"Si–F": 1}}, "neighbours_Å": "F 1.81, O 2.38, Si 2.45, O 2.54", "guest's_Bader_charge_e": 1.07, "cell's_moment_μB": 4.0, "guest's_Hirshfeld_moment_μB": 3.66, "highest_filled_level": {"over_the_film's_valence_edge_eV": 2.96, "share_on_the_guest": 0.93}, "lowest_empty_level": {"over_the_film's_valence_edge_eV": 4.74, "share_on_the_guest": 0.83}, "atoms_within_3.6_Å_of_the_guest_xyz": "F -1.43 0.36 1.04; O -0.61 -2.09 -0.95; Si 1.95 1.18 -0.90; O 1.67 -1.90 0.23; F -0.06 -1.56 2.29; O -2.20 1.38 -1.44; Si 0.65 -3.00 -0.40; O 3.06 -0.07 -1.08; Si 3.16 -1.19 0.08; Si -2.13 -2.19 -1.64; O 1.73 1.89 -2.36; O -0.52 0.88 -3.37; Si -2.02 0.63 -2.87"}, "cell 2": {"from_its_crystal_eV": 3.56, "film's_bonds_changed": {"broken": {"Si–F": 1}}, "neighbours_Å": "F 1.78, F 2.31, Si 2.41, O 2.57", "guest's_Bader_charge_e": 1.07, "cell's_moment_μB": 4.0, "guest's_Hirshfeld_moment_μB": 3.64, "highest_filled_level": {"over_the_film's_valence_edge_eV": 3.38, "share_on_the_guest": 0.91}, "lowest_empty_level": {"over_the_film's_valence_edge_eV": 5.24, "share_on_the_guest": 0.8}, "atoms_within_3.6_Å_of_the_guest_xyz": "F -0.77 1.53 -0.48; F -0.76 0.02 2.19; Si 2.40 -0.14 0.11; O -2.16 -1.25 -0.62; O 0.00 -2.20 -1.54; Si -1.48 -1.76 -2.02; O 2.94 -0.16 -1.46; O 2.99 1.25 0.80; O -1.30 -0.56 -3.05"}}}, "+1": {"mean_from_its_crystal_eV": {"r²SCAN": 2.95, "r²SCAN+rVV10": 2.88, "PBEsol": 3.81}, "mean_from_the_free_atom_eV": {"r²SCAN": -1.68, "r²SCAN+rVV10": -2.01, "PBEsol": -1.85, "HSE06": -1.42, "DD-PBE0": -1.45}, "r²SCAN_lowest_sites": {"cell 1": {"from_its_crystal_eV": 2.9, "charge_correction_in_that_eV": 0.46, "film's_bonds_changed": "none", "neighbours_Å": "O 1.92, O 1.93", "guest's_Bader_charge_e": 0.82, "cell's_moment_μB": 3.0, "guest's_Hirshfeld_moment_μB": 2.94, "highest_filled_level": {"over_the_film's_valence_edge_eV": 2.39, "share_on_the_guest": 0.83}, "lowest_empty_level": {"over_the_film's_valence_edge_eV": 4.53, "share_on_the_guest": 0.89}, "atoms_within_3.6_Å_of_the_guest_xyz": "O 1.20 -0.53 1.39; O -1.33 -0.02 -1.40; Si -2.29 -1.39 -1.30; O 1.91 1.99 1.32; Si 1.63 -2.18 1.41; Si 2.05 0.68 2.23; Si -1.33 1.23 -2.55; O -1.31 -2.63 -1.10; O -0.55 2.47 -1.90; O 0.48 -3.04 0.73; F -3.20 -1.17 -0.04"}, "cell 2": {"from_its_crystal_eV": 2.92, "charge_correction_in_that_eV": 0.45, "film's_bonds_changed": "none", "neighbours_Å": "O 1.95, O 1.96", "guest's_Bader_charge_e": 0.83, "cell's_moment_μB": 3.0, "guest's_Hirshfeld_moment_μB": 2.95, "highest_filled_level": {"over_the_film's_valence_edge_eV": 2.6, "share_on_the_guest": 0.85}, "lowest_empty_level": {"over_the_film's_valence_edge_eV": 4.66, "share_on_the_guest": 0.89}, "atoms_within_3.6_Å_of_the_guest_xyz": "O -0.21 -0.05 1.94; O -0.30 0.10 -1.94; O -2.39 -1.26 1.05; Si -1.90 -0.24 2.18; O -0.11 -2.51 -1.65; Si -0.20 -1.36 -2.77; Si -0.85 1.57 -2.58; Si 0.97 0.09 3.15; O 0.02 2.72 -1.86; O 2.30 -0.65 2.64"}, "cell 3": {"charge_correction_in_that_eV": 0.46, "film's_bonds_changed": "none", "neighbours_Å": "O 2.10, O 2.11, O 2.28, F 2.31", "guest's_Bader_charge_e": 0.87, "cell's_moment_μB": 3.0, "guest's_Hirshfeld_moment_μB": 2.89, "highest_filled_level": {"over_the_film's_valence_edge_eV": 3.53, "share_on_the_guest": 0.89}}}}, "+2": {"mean_from_its_crystal_eV": {"r²SCAN": 3.77, "r²SCAN+rVV10": 3.64, "PBEsol": 4.67}, "mean_from_the_free_atom_eV": {"r²SCAN": -0.85, "r²SCAN+rVV10": -1.24, "PBEsol": -0.98, "HSE06": -1.12, "DD-PBE0": -2.01}, "r²SCAN_lowest_sites": {"cell 1": {"from_its_crystal_eV": 3.61, "charge_correction_in_that_eV": 1.73, "film's_bonds_changed": "none", "neighbours_Å": "O 1.96, O 2.06, F 2.08, O 2.10", "guest's_Bader_charge_e": 1.53, "cell's_moment_μB": 4.0, "guest's_Hirshfeld_moment_μB": 3.69, "highest_filled_level": {"over_the_film's_valence_edge_eV": -0.47, "share_on_the_guest": 0.93}, "lowest_empty_level": {"over_the_film's_valence_edge_eV": 1.19, "share_on_the_guest": 0.87}, "atoms_within_3.6_Å_of_the_guest_xyz": "O -1.37 1.26 -0.61; O 1.02 -1.74 -0.43; F 1.12 0.40 1.70; O -1.02 -1.58 0.93; Si -0.09 -2.80 0.29; O -1.51 -0.66 -2.29; Si -2.01 0.89 -2.14; Si -2.01 2.45 0.45; O -0.70 3.16 1.00; Si -2.03 -1.54 2.26; Si 2.68 -1.98 -0.70; O -2.73 1.62 1.61; F -1.26 -0.64 3.29"}, "cell 2": {"from_its_crystal_eV": 3.96, "charge_correction_in_that_eV": 1.87, "film's_bonds_changed": "none", "neighbours_Å": "O 2.02, O 2.05, O 2.13, F 2.15, O 2.35", "guest's_Bader_charge_e": 1.51, "cell's_moment_μB": 4.0, "guest's_Hirshfeld_moment_μB": 3.66, "highest_filled_level": {"over_the_film's_valence_edge_eV": -0.26, "share_on_the_guest": 0.91}, "lowest_empty_level": {"over_the_film's_valence_edge_eV": 1.32, "share_on_the_guest": 0.9}, "atoms_within_3.6_Å_of_the_guest_xyz": "O 0.31 0.79 -1.83; O -1.33 0.62 1.43; O 0.52 -1.84 0.94; F -1.50 -1.26 -0.90; O 1.53 -1.25 -1.27; O -1.80 1.70 -0.87; Si 1.12 -0.44 -2.62; Si 1.43 -2.54 -0.29; Si -2.51 1.49 0.55; Si -0.90 1.92 -2.20; Si -0.57 -2.52 2.01; Si -1.46 0.10 3.04; O -0.85 -1.37 3.11; Si -2.41 -2.54 -0.38; O -1.91 -2.76 1.14"}, "cell 3": {"charge_correction_in_that_eV": 1.76, "film's_bonds_changed": "none", "neighbours_Å": "O 2.05, O 2.08, O 2.13, O 2.20, O 2.27, O 2.36", "guest's_Bader_charge_e": 1.47, "cell's_moment_μB": 4.0, "guest's_Hirshfeld_moment_μB": 3.62, "highest_filled_level": {"over_the_film's_valence_edge_eV": 0.02, "share_on_the_guest": 0.91}, "lowest_empty_level": {"over_the_film's_valence_edge_eV": 1.45, "share_on_the_guest": 0.87}, "atoms_within_3.6_Å_of_the_guest_xyz": "O 1.72 0.77 0.83; O -0.86 -1.31 1.38; O -1.34 1.26 -1.08; O 0.07 -0.41 -2.16; O 1.82 -1.24 -0.57; O -1.57 1.11 1.38; Si 2.89 -0.24 0.18; Si -0.94 0.82 -2.64; Si -1.77 -0.24 2.31; Si -2.49 1.55 0.07; Si 1.47 -1.29 -2.19; Si 1.83 1.98 2.00; Si -1.02 -2.97 1.19; O -1.49 -3.22 -0.31"}}}, "+3": {"mean_from_its_crystal_eV": {"r²SCAN": 8.4, "r²SCAN+rVV10": 8.18, "PBEsol": 8.74}, "mean_from_the_free_atom_eV": {"r²SCAN": 3.78, "r²SCAN+rVV10": 3.3, "PBEsol": 3.08, "HSE06": 3.82, "DD-PBE0": 2.9}, "r²SCAN_lowest_sites": {"cell 1": {"from_its_crystal_eV": 8.53, "charge_correction_in_that_eV": 3.92, "film's_bonds_changed": "none", "neighbours_Å": "O 1.98, O 2.06, O 2.08, O 2.09, O 2.18, O 2.21", "guest's_Bader_charge_e": 1.87, "cell's_moment_μB": 5.0, "guest's_Hirshfeld_moment_μB": 4.1, "lowest_empty_level": {"over_the_film's_valence_edge_eV": -2.36, "share_on_the_guest": 0.88}, "atoms_within_3.6_Å_of_the_guest_xyz": "O -0.49 1.22 -1.49; O -0.23 1.46 1.43; O 1.92 0.55 0.55; O -0.38 -1.27 1.61; O -1.33 -1.62 -0.57; O 0.63 -0.94 -1.90; Si 1.37 1.31 1.96; Si 0.42 0.50 -2.75; Si -1.64 -2.18 0.97; Si -0.36 -2.28 -1.76; O 1.30 0.16 3.08; Si 0.42 -1.20 3.11; Si -1.67 2.46 -1.70; Si -1.61 1.87 2.39; O -2.49 0.55 2.47"}, "cell 2": {"from_its_crystal_eV": 8.53, "charge_correction_in_that_eV": 4.0, "film's_bonds_changed": "none", "neighbours_Å": "F 2.00, O 2.02, O 2.05, O 2.06, O 2.15, O 2.26", "guest's_Bader_charge_e": 1.89, "cell's_moment_μB": 5.0, "guest's_Hirshfeld_moment_μB": 4.11, "lowest_empty_level": {"over_the_film's_valence_edge_eV": -2.35, "share_on_the_guest": 0.85}, "atoms_within_3.6_Å_of_the_guest_xyz": "F -1.35 -1.22 -0.83; O 0.56 0.87 -1.73; O -1.24 0.51 1.55; O 0.56 -1.68 1.04; O -1.34 1.57 -0.60; O 1.62 -1.15 -1.07; Si -2.35 1.50 0.69; Si 1.39 -0.37 -2.50; Si 1.54 -2.47 -0.11; Si -0.68 2.00 -2.07; Si -0.49 -2.47 2.13; Si -2.33 -2.50 -0.28; O -1.83 -2.66 1.24; Si -1.36 0.07 3.20"}, "cell 3": {"charge_correction_in_that_eV": 3.92, "film's_bonds_changed": "none", "neighbours_Å": "O 1.98, O 2.00, O 2.07, O 2.10, O 2.14, O 2.22", "guest's_Bader_charge_e": 1.87, "cell's_moment_μB": 5.0, "guest's_Hirshfeld_moment_μB": 4.1, "lowest_empty_level": {"over_the_film's_valence_edge_eV": -2.14, "share_on_the_guest": 0.88}}}}}, "run_times": ["the guest's starting places, by geometry alone, 3 runs: 8 to 22 s each on 4 vCPUs (AMD EPYC 9755, AMD EPYC 9845).", "relaxations with a learned potential, and not DFT, 30 runs (113 atoms): 3 to 33 s each on one shared H100.", "relaxations at each charge, in r²SCAN at the searches' cutoff, in our DFT code, 3 runs (113 atoms): 422 to 494 s each on one H100.", "single points in r²SCAN, then r²SCAN+rVV10, then PBEsol, with the search for lower states, in our DFT code, 18 runs (112 to 113 atoms): 63 to 512 s each on 8 vCPUs (AMD EPYC, AMD EPYC 9755).", "single points in HSE06, then DD-PBE0, with the search for lower states, in our DFT code, 3 runs (112 atoms): 13 to 17 s each on one H200.", "single points in HSE06, then DD-PBE0, with the search for lower states, in our DFT code, 15 runs (113 atoms): 33 to 69 s each on one H100.", "relaxations of the film with the guest taken out, in r²SCAN at the searches' cutoff, in our DFT code, 3 runs (112 atoms): 477 to 590 s each on 4 vCPUs (AMD EPYC 9755).", "single points in r²SCAN, with the search for lower states, in our DFT code, 2 runs (112 atoms): 47 to 124 s each on 8 vCPUs (AMD EPYC 9755).", "the free atom in r²SCAN, in our DFT code (1 atoms): 56 s on 8 vCPUs (AMD EPYC).", "the free atom in r²SCAN+rVV10, in our DFT code (1 atoms): 90 s on 8 vCPUs (AMD EPYC).", "the free atom in PBEsol, in our DFT code (1 atoms): 75 s on 8 vCPUs (AMD EPYC).", "the free atom in HSE06, in our DFT code (1 atoms): 60 s on 8 vCPUs (AMD EPYC).", "the free atom in DD-PBE0, in our DFT code (1 atoms): 402 s on 8 vCPUs (AMD EPYC 9755).", "the guest's own crystal, relaxed in r²SCAN, in our DFT code (1 atoms): 8 s on 8 vCPUs (AMD EPYC).", "the guest's own crystal, relaxed in r²SCAN+rVV10, in our DFT code (1 atoms): 10 s on 8 vCPUs (AMD EPYC).", "the guest's own crystal, relaxed in PBEsol, in our DFT code (1 atoms): 7 s on 8 vCPUs (AMD EPYC)."]}